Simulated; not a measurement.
{"formula": "La2Pt9Zn", "space_group": "Cmmm", "property": "electric field gradients and quadrupole couplings", "method": {"name": "r²SCAN", "program": "dft", "known_error": "These runs use's own PAW data, which differ from the ground state's."}, "notes": ["The gradients are for atoms at rest. Vzz is the tensor's principal value of largest size. A coupling is the size of eQVzz/h, for the isotope's tabulated quadrupole moment Q (Stone, IAEA, INDC(NDS)-0833, 2021). A site's number counts its element's sites in the structure's order.", "Spin–orbit coupling is left out, which can move the gradients at and beside Pt. In our tests it moved some heavy elements' by next to nothing, and Bi's in Bi₂Se₃ by over half."], "caution": "Some of these results are doubtful; see the notes after them.", "values": {"sites": {"La": {"Vzz_1e21_V_per_m2": 15.9, "asymmetry": 0.19, "isotope": "139La", "quadrupole_coupling_size_MHz": 79.1, "highest_NQR_line_MHz": 16.9}, "Pt1": {"Vzz_1e21_V_per_m2": -20.4, "asymmetry": 0.85, "Vzz_axis": "along b"}, "Pt2": {"Vzz_1e21_V_per_m2": 21.5, "asymmetry": 0.97}, "Pt3": {"Vzz_1e21_V_per_m2": 20.1, "asymmetry": 0.44, "Vzz_axis": "at 55° to its shortest bond (to Zn)"}, "Pt4": {"Vzz_1e21_V_per_m2": -19.1, "asymmetry": 0.11, "Vzz_axis": "at 42° to its shortest bond (to Zn)"}, "Zn": {"Vzz_1e21_V_per_m2": 7.85, "asymmetry": 0.55, "isotope": "67Zn", "quadrupole_coupling_size_MHz": 23.1, "highest_NQR_line_MHz": 6.59}}}, "structure": {"cell": {"a": 5.464, "b": 9.195, "c": 8.85}, "sites": [["La", "4k", 0, 0, 0.2393], ["Pt", "2b", 0.5, 0, 0], ["Pt", "4e", 0.25, 0.25, 0], ["Pt", "4f", 0.25, 0.25, 0.5], ["Pt", "8n", 0, 0.3338, 0.2541], ["Zn", "2c", 0.5, 0, 0.5]], "relaxed_in": "r²SCAN", "starting_structure": "a guess, made by putting other elements into another crystal's structure, and relaxing or resizing it with learned potentials"}, "ground_state": {"method": "r²SCAN", "program": "dft", "energy_above_hull_meV_per_atom": 0, "magnetic_order": "none"}, "notes_on_the_results": {"notes": ["By Löwdin's projections in the DFT code, Pt1's d orbitals hold 8.96 electrons, and dxy + dx²−y² − (dxz + dyz)/2 − dz² is +0.15, with z along the axis of Vzz; Pt2's d orbitals hold 8.98 electrons, and dxy + dx²−y² − (dxz + dyz)/2 − dz² is −0.12, with z along the axis of Vzz; Pt3's d orbitals hold 9.03 electrons, and dxy + dx²−y² − (dxz + dyz)/2 − dz² is −0.24, with z along the axis of Vzz. These counts move charge from anions to cations, so they compare only between sites with like neighbours, and to about 0.03 electron. A positive imbalance makes Vzz more positive, but uneven p orbitals, which aren't counted, often outweigh it.", "The gradient at Pt1, Pt2, Pt3 and Pt4 is what is left of large parts that cancel.", "At La and Zn, a coarser mesh of k-points may change the gradient by up to a quarter, or by 0.04 × 10²¹ V/m² where it is small.", "We haven't compared a gradient at Pt1, Pt2, Pt3 and Pt4 with measurement, so the known error doesn't cover it.", "Where the asymmetry is near 1, Vzz's sign and axis say little."]}, "run_times": {"this_property": ["r²SCAN single point with electric field gradients (12 atoms, 864 k-points): 1.9 min on 4 vCPUs (Intel Xeon).", "r²SCAN single point with electric field gradients on a coarser k-mesh as a check (12 atoms, 384 k-points): 62 s on 4 vCPUs (Intel Xeon).", "r²SCAN single point (12 atoms, 384 k-points): 1.7 min on 4 vCPUs (Intel Xeon).", "Together these used 18 vCPU-minutes."]}}